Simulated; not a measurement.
{"formula": "Y3PdIn3Si2", "space_group": "P-62m", "property": "Bader charges", "method": {"name": "r²SCAN, with Bader's analysis of the density", "program": "our DFT code", "known_error": "In our tests on over 100 crystals, our DFT code's and VASP's mean charges of an element differed by 0.01 e in the median, and by about 0.3 e at most, in perchlorates, where our DFT code's match a calculation with all the electrons."}, "notes": ["A Bader charge is not an oxidation state: in a salt it's usually smaller, and in an alloy it also counts how the atoms share the space.", "Our own script averages the atoms' charges, and gives any maximum of the density on a bond between two like atoms of a non-metal or metalloid to those atoms.", "Electrons between the atoms, as in an electride, count as an atom's unless the density has a maximum there."], "structure": {"cell": {"a": 7.23, "c": 4.31}, "sites": [["Y", "3f", 0.4122, 0, 0], ["Pd", "1a", 0, 0, 0], ["In", "3g", 0.7524, 0, 0.5], ["Si", "2d", "1/3", "2/3", 0.5]], "relaxed_in": "r²SCAN", "starting_structure": "a calculated one from the Alexandria database"}, "values": {"mean_charges_e": {"Y": 1.59, "Pd": -1.24, "In": -0.15, "Si": -1.54}, "mean_basin_volumes_Å3": {"Y": 16.5, "Pd": 22.8, "In": 22.8, "Si": 27.2}}, "ground_state": {"method": "r²SCAN", "program": "our DFT code", "energy_above_hull_meV_per_atom": 55, "magnetic_order": "none"}, "run_times": {"this_property": ["Our DFT code, r²SCAN single point with Bader charges (9 atoms, 588 k-points): 28 s on 4 vCPUs (AMD EPYC)."]}}